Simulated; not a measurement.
{"material": "amorphous SiO₂/largely crystalline HfO₂ with an oxide layer of Ti, at 3.6×10¹⁴ cations/cm²", "family": "thinner and thicker dipole layers between amorphous silica and largely crystalline hafnia", "design": {"dopant": "Ti", "codopant": null, "share": 50, "cations": 4}, "added_cations_1e14_per_cm2": {"Ti": 3.63}, "method": "Learned potentials made this structure. NEP89 quenched the two films, and PET-MAD relaxed them, and then, with every mass set to 25 u, melted the middle of the stack at 5000 K, held it at 3200 K for 4.5 ps, cooled it to 1400 K in 9 ps and then to 100 K, and relaxed it. r²SCAN at 500 eV (PAW, Γ point, dipole correction) then relaxed it for up to 12 steps, towards 0.12 eV/Å. Atoms tagged 0 stayed where the potentials put them, and those tagged 2 moved as one body. The undoped stacks' and crystalline oxides' values were calculated beforehand in the DFT code, with the same PAW files. A threshold shift is the vacuum step of a blank, which is the same stack with a layer of HfO₂, less this stack's. The blank's layer has as many cations as this one. What HSE06 adds to the blank is taken from a blank with eight. No cell was tested for whether bonds still join the silica to the hafnia.", "check_against_measurements": "At this dose the method failed its check. With La, Al and Y, mean shifts from the blank were 0.165 V off, where predicting no shift gives 0.166, though the three came out in the measured order. From the stack with no layer, which wasn't the check's zero, they were 0.05 V off. The measured values were interpolated or scaled from other doses, and the other elements and quantities are unchecked at this one. Measured with Ti alone, in other stacks: about +0.25 V for 1 nm of its oxide (Maeng et al., Applied Physics Letters 96, 082905, 2010).", "limits": "There is no silicon channel, gate metal or fixed charge, and the layer was put at the interface by hand. The potentials have no explicit long-range electrostatics. PET-MAD's energies favour large dipoles more than r²SCAN's do, so it probably exaggerates differences between layers. The slab's free faces can set its gap. The melt's height is fixed by an assumed volume for each oxide, which the added thickness mostly repeats.", "note": "This is one small glass. Its step scatters from glass to glass by 0.6 to 1.2 V, depending on the layer, so only the mean of many is a prediction. A state's shares are as the DFT code divides it among the atoms, and another division would give other shares.", "zero_of_the_shifts": "The blank only adds HfO₂ to HfO₂, which should shift nothing, yet its vacuum step lies 0.21 ± 0.05 V from that of the stack with no layer, for an unknown cause. So the zero of these shifts is unsure by about that much, and those from the blank were mostly more negative than the measured ones. This layer's mean shift is negative from the blank and positive from the stack with no layer, so the calculation doesn't show which way it moves a threshold.", "threshold_shift_of_all_cells_V": {"mean": -0.083, "standard_error": 0.065, "cells": 126, "mean_from_the_stack_with_no_layer": 0.122}, "r2SCAN": {"vacuum_step_hafnia_less_silica_eV": -0.389, "slab_gap_eV": 2.458, "highest_filled_state_shares": {"O": 0.96, "Si": 0.0, "Hf": 0.04, "Ti": 0.0}, "lowest_empty_state_shares": {"O": 0.2, "Si": 0.01, "Hf": 0.01, "Ti": 0.78}, "threshold_shift_V": -1.49, "largest_force_left_eV_per_angstrom": 0.084, "dopants": {"Ti": {"effective_coordination_number": 4.23, "oxygen_bond_angstrom": 1.855, "share_of_its_oxygens_on_Si": 0.33, "share_of_its_oxygens_on_Hf": 0.8}}, "Si_O_Si_bridges": 41, "oxygens_on_one_Si": 14, "O_O_bonds": 0}, "structure_from_the_learned_potentials": {"cell_angstrom": [10.5, 10.5, 28.0], "elements": "O Si Si O O Si Si O O Si O O O O O O Si Si O O O O O Si O O O O O Si O O Si Si Si O O O O O Si O Si O O Si O Si O O O O O O Si Si Si O Si O Si O O O O O Si Si Si O O O O O Hf O O O O O Hf O Hf O Hf O O O O Hf O O O O O Hf O Hf Hf O Hf O O Hf Hf O O O O Hf O O Hf O O Hf Hf O Hf Hf O Hf Hf O O O Hf O O O O Hf O Hf O O Hf Hf O O O O O O O Ti O O O O O O O Ti Ti Ti", "tags": "100010010110110111110011000011111010011100101100100110011100101100100111222212212121221211222221122221211212112212211212111111212112211222111111111111111111", "positions_angstrom": [[1.668, 2.955, 11.0], [0.858, 0.258, 6.642], [0.683, 7.931, 6.294], [0.767, 7.976, 7.924], [7.586, 2.3, 13.29], [5.648, 7.048, 6.549], [1.409, 3.101, 6.707], [3.71, 7.505, 12.695], [6.904, 7.275, 5.496], [4.807, 1.269, 10.329], [10.448, 6.614, 10.24], [8.52, 2.298, 8.169], [4.698, 10.173, 10.654], [7.775, 5.883, 17.443], [2.857, 6.079, 8.014], [1.038, 7.128, 12.567], [1.153, 6.032, 13.754], [6.282, 5.182, 17.533], [8.494, 7.906, 11.317], [1.74, 8.61, 10.309], [10.346, 3.455, 6.449], [1.143, 9.414, 5.76], [5.101, 2.036, 11.736], [9.136, 7.497, 9.899], [4.306, 6.373, 5.893], [8.108, 4.556, 6.948], [7.948, 8.412, 7.581], [8.141, 2.042, 5.696], [7.058, 10.342, 11.891], [7.414, 2.478, 9.352], [7.926, 4.714, 12.22], [2.298, 5.985, 10.612], [4.958, 6.808, 11.944], [8.178, 8.204, 5.96], [6.08, 9.416, 10.983], [1.36, 10.481, 8.165], [1.685, 6.778, 5.766], [3.41, 1.575, 9.627], [6.72, 9.128, 9.567], [10.215, 5.873, 14.448], [8.206, 0.493, 6.25], [6.148, 6.028, 7.697], [8.384, 3.163, 12.151], [6.993, 0.261, 7.345], [1.547, 4.488, 13.227], [1.264, 7.152, 10.968], [1.627, 2.932, 8.294], [8.802, 3.104, 6.773], [9.802, 9.021, 9.492], [5.395, 8.51, 7.278], [6.852, 3.969, 9.199], [8.157, 2.392, 10.765], [4.719, 6.358, 10.365], [9.749, 0.4, 6.764], [2.838, 5.842, 6.42], [2.53, 2.92, 9.624], [7.259, 5.549, 13.459], [5.688, 5.718, 12.929], [6.639, 9.308, 8.013], [1.596, 1.596, 6.074], [1.038, 3.124, 12.47], [2.412, 4.269, 6.134], [5.992, 8.077, 11.865], [6.102, 1.522, 9.38], [9.667, 7.594, 5.771], [8.064, 9.692, 5.255], [3.442, 5.699, 9.533], [0.899, 9.18, 9.015], [7.376, 5.182, 8.265], [8.275, 6.3, 9.1], [1.376, 1.988, 13.62], [3.639, 4.097, 9.533], [4.576, 6.544, 20.934], [4.246, 8.293, 22.744], [3.097, 10.044, 22.318], [7.054, 4.794, 22.698], [5.708, 8.49, 19.16], [9.499, 8.297, 22.742], [7.097, 10.047, 20.739], [5.659, 1.721, 14.744], [0.433, 1.294, 21.212], [10.483, 5.082, 19.186], [5.69, 4.793, 21.22], [7.746, 7.018, 13.89], [3.1, 3.044, 22.316], [1.802, 4.799, 22.695], [6.126, 4.64, 19.053], [7.103, 6.538, 20.737], [7.672, 4.625, 14.802], [7.231, 10.071, 18.598], [4.573, 3.044, 20.925], [4.572, 10.047, 20.934], [9.824, 6.548, 20.929], [1.801, 1.294, 22.684], [9.498, 4.799, 22.745], [0.393, 0.185, 14.876], [1.602, 1.574, 16.217], [8.353, 6.544, 22.322], [5.688, 1.296, 21.223], [9.496, 1.29, 22.74], [8.351, 3.045, 22.327], [0.396, 3.808, 16.167], [1.848, 3.048, 20.732], [10.148, 1.896, 17.349], [4.511, 8.429, 17.596], [7.103, 3.045, 20.74], [10.258, 6.566, 17.261], [9.824, 3.048, 20.936], [8.627, 3.356, 17.154], [7.47, 2.54, 15.424], [9.817, 10.044, 20.924], [7.057, 8.294, 22.69], [9.412, 5.177, 16.088], [1.848, 10.041, 20.731], [1.852, 6.544, 20.732], [7.047, 2.668, 18.568], [8.973, 6.74, 18.885], [4.242, 1.299, 22.744], [1.422, 9.975, 18.485], [3.1, 6.543, 22.32], [2.513, 4.794, 17.764], [3.403, 5.566, 16.245], [1.496, 6.267, 18.588], [4.451, 8.869, 15.525], [9.346, 1.573, 15.413], [2.842, 7.293, 17.428], [0.438, 4.798, 21.217], [0.724, 1.27, 18.986], [1.804, 8.296, 22.689], [5.218, 6.245, 16.937], [8.575, 1.252, 18.639], [8.351, 10.043, 22.32], [7.054, 1.298, 22.699], [8.15, 8.762, 13.042], [0.133, 10.232, 16.865], [4.244, 4.79, 22.739], [0.437, 8.298, 21.214], [5.686, 8.295, 21.22], [2.294, 6.43, 14.823], [5.895, 1.197, 19.131], [6.88, 1.116, 16.779], [9.751, 9.584, 13.738], [0.654, 8.173, 19.12], [3.292, 9.925, 17.982], [6.188, 3.707, 16.822], [1.811, 3.016, 15.231], [8.523, 8.572, 18.767], [7.064, 10.014, 14.373], [9.953, 3.122, 12.399], [6.348, 9.248, 16.948], [3.394, 3.788, 15.331], [1.984, 9.61, 14.312], [4.639, 10.322, 13.428], [3.55, 8.936, 13.921], [5.847, 10.367, 15.552], [5.965, 1.089, 13.031]]}, "structure_after_r2SCAN": {"cell_angstrom": [10.5, 10.5, 28.0], "elements": "O Si Si O O Si Si O O Si O O O O O O Si Si O O O O O Si O O O O O Si O O Si Si Si O O O O O Si O Si O O Si O Si O O O O O O Si Si Si O Si O Si O O O O O Si Si Si O O O O O Hf O O O O O Hf O Hf O Hf O O O O Hf O O O O O Hf O Hf Hf O Hf O O Hf Hf O O O O Hf O O Hf O O Hf Hf O Hf Hf O Hf Hf O O O Hf O O O O Hf O Hf O O Hf Hf O O O O O O O Ti O O O O O O O Ti Ti Ti", "tags": "100010010110110111110011000011111010011100101100100110011100101100100111222212212121221211222221122221211212112212211212111111212112211222111111111111111111", "positions_angstrom": [[1.656, 2.916, 11.009], [0.858, 0.258, 6.642], [0.683, 7.931, 6.294], [0.767, 7.976, 7.924], [7.549, 2.275, 13.29], [5.648, 7.048, 6.549], [1.409, 3.101, 6.707], [3.671, 7.482, 12.716], [6.904, 7.275, 5.496], [4.79, 1.255, 10.3], [10.415, 6.626, 10.267], [8.52, 2.298, 8.169], [4.674, 10.156, 10.597], [7.719, 5.866, 17.473], [2.857, 6.079, 8.014], [1.015, 7.098, 12.584], [1.097, 5.988, 13.767], [6.224, 5.178, 17.55], [8.441, 7.932, 11.304], [1.725, 8.605, 10.317], [10.346, 3.455, 6.449], [1.143, 9.414, 5.76], [5.069, 2.016, 11.709], [9.115, 7.514, 9.908], [4.306, 6.373, 5.893], [8.108, 4.556, 6.948], [7.948, 8.412, 7.581], [8.141, 2.042, 5.696], [6.998, 10.328, 11.892], [7.398, 2.472, 9.344], [7.869, 4.686, 12.209], [2.255, 5.976, 10.598], [4.911, 6.792, 11.954], [8.178, 8.204, 5.96], [6.043, 9.398, 10.968], [1.36, 10.481, 8.165], [1.685, 6.778, 5.766], [3.395, 1.566, 9.597], [6.719, 9.123, 9.565], [10.149, 5.83, 14.444], [8.206, 0.493, 6.25], [6.148, 6.028, 7.697], [8.34, 3.138, 12.148], [6.993, 0.261, 7.345], [1.503, 4.459, 13.219], [1.242, 7.15, 10.986], [1.627, 2.932, 8.294], [8.802, 3.104, 6.773], [9.797, 9.027, 9.486], [5.395, 8.51, 7.278], [6.852, 3.969, 9.199], [8.116, 2.358, 10.764], [4.68, 6.36, 10.37], [9.749, 0.4, 6.764], [2.838, 5.842, 6.42], [2.517, 2.908, 9.632], [7.206, 5.518, 13.453], [5.637, 5.69, 12.925], [6.639, 9.308, 8.013], [1.596, 1.596, 6.074], [0.995, 3.097, 12.469], [2.412, 4.269, 6.134], [5.939, 8.065, 11.856], [6.077, 1.527, 9.346], [9.667, 7.594, 5.771], [8.064, 9.692, 5.255], [3.413, 5.692, 9.539], [0.899, 9.18, 9.015], [7.376, 5.182, 8.265], [8.27, 6.308, 9.092], [1.291, 1.952, 13.617], [3.616, 4.093, 9.551], [4.468, 6.511, 20.95], [4.138, 8.26, 22.761], [2.989, 10.011, 22.335], [6.947, 4.761, 22.715], [5.593, 8.466, 19.164], [9.391, 8.264, 22.758], [6.99, 10.014, 20.756], [5.594, 1.712, 14.733], [0.326, 1.261, 21.229], [10.412, 5.065, 19.191], [5.582, 4.76, 21.237], [7.688, 6.992, 13.869], [2.992, 3.011, 22.333], [1.695, 4.766, 22.711], [6.026, 4.626, 19.06], [6.995, 6.505, 20.754], [7.606, 4.604, 14.792], [7.136, 10.047, 18.637], [4.466, 3.011, 20.942], [4.464, 10.014, 20.951], [9.717, 6.515, 20.946], [1.693, 1.261, 22.701], [9.39, 4.766, 22.762], [0.302, 0.127, 14.922], [1.505, 1.516, 16.228], [8.246, 6.511, 22.338], [5.58, 1.263, 21.24], [9.388, 1.257, 22.757], [8.244, 3.012, 22.344], [0.33, 3.775, 16.16], [1.74, 3.015, 20.749], [10.066, 1.863, 17.37], [4.427, 8.408, 17.583], [6.996, 3.012, 20.757], [10.214, 6.533, 17.252], [9.716, 3.015, 20.953], [8.558, 3.33, 17.145], [7.417, 2.529, 15.425], [9.71, 10.011, 20.94], [6.949, 8.261, 22.707], [9.356, 5.148, 16.106], [1.74, 10.008, 20.748], [1.744, 6.511, 20.749], [6.938, 2.644, 18.572], [8.942, 6.746, 18.89], [4.135, 1.266, 22.761], [1.323, 9.931, 18.526], [2.992, 6.51, 22.336], [2.447, 4.744, 17.785], [3.346, 5.502, 16.271], [1.438, 6.226, 18.604], [4.352, 8.949, 15.523], [9.27, 1.53, 15.428], [2.775, 7.241, 17.426], [0.331, 4.765, 21.234], [0.629, 1.232, 18.995], [1.697, 8.263, 22.706], [5.159, 6.233, 16.933], [8.475, 1.228, 18.634], [8.244, 10.01, 22.337], [6.946, 1.265, 22.716], [8.068, 8.75, 13.052], [0.053, 10.17, 16.889], [4.137, 4.757, 22.756], [0.33, 8.265, 21.23], [5.578, 8.262, 21.237], [2.229, 6.364, 14.854], [5.804, 1.175, 19.14], [6.78, 1.133, 16.781], [9.665, 9.527, 13.779], [0.533, 8.117, 19.13], [3.184, 9.863, 18.021], [6.127, 3.712, 16.821], [1.731, 2.96, 15.238], [8.434, 8.562, 18.779], [6.954, 9.995, 14.371], [9.914, 3.128, 12.364], [6.26, 9.254, 16.967], [3.316, 3.729, 15.354], [1.91, 9.618, 14.269], [4.534, 10.332, 13.345], [3.483, 8.959, 13.899], [5.77, 10.392, 15.586], [5.904, 1.072, 13.032]]}, "run_times": ["melt and quench of 2 cells with the learned potential PET-MAD, 64 runs (156 atoms): 2,020 to 5,730 s each on 4 vCPUs (AMD EPYC, Intel Xeon).", "r²SCAN relaxation, 128 runs (156 atoms): 102 to 724 s each on 16 vCPUs (AMD EPYC, Intel Xeon).", "HSE06 single point, 4 runs (156 atoms): 364 to 575 s each on 16 vCPUs (AMD EPYC)."]}